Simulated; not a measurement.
{"formula": "Ti3NbAl2", "space_group": "P-3m1", "property": "relaxed structure and formation energy", "method": {"name": "r²SCAN", "program": "dft", "known_error": "On alloys and other crystals with few anions or none in our tests, it missed measured formation enthalpies by 0.05 eV per atom and volumes by 1.5% on average. Its competing phases and elements may have used one too. Put on one zero, their energies agreed within 0.13 meV per atom in nine of ten, but about one magnetic run in fifty ended in another state."}, "notes": ["A learned potential took the relaxation's first steps, and DFT finished it. No distortion of lower symmetry was looked for, except any that an order of spins or orbitals brings, so the crystal may be unstable against one.", "The hull is built from a list of measured and predicted phases of these elements, in the same method. Most of those were relaxed by a learned potential and then loosely by DFT, which in a few left the potential's cell as it was.", "In our tests the cohesive energies of 22 transition metals missed by 0.4 eV per atom on average, and a compound carries its elements' errors in proportion.", "The states at the Fermi level are averaged over about 0.1 eV.", "A label such as Ti1 counts that element's sites, in the structure's order.", "The formation energy is relative to ω-Ti (lower in r²SCAN than its usual form), bcc Nb and fcc Al.", "Our list of phases has no other structure of this formula, so none was compared.", "The relaxed crystal is itself among the listed phases, one from the Materials Project."], "caution": "Some of these results are doubtful; see the notes after them.", "values": {"formation_energy_eV_per_atom": -0.36, "energy_above_hull_meV_per_atom": 1, "cohesive_energy_eV_per_atom": 4.97, "band_gap_eV": 0.0, "states_at_fermi_level_per_eV_per_atom": 0.98, "unenhanced_sommerfeld_coefficient_mJ_per_K2_per_mol_of_atoms": 2.31, "density_g_per_cm3": 4.85, "volume_Å3_per_atom": 16.56, "magnetic_order": "ferromagnetic", "kind_of_order_is_decided_in_this_method": false, "net_moment_μB_per_formula_unit": 0.11, "dimensions_of_bonding": 3, "is_polar": false, "nearest_neighbours_Å": {"Ti–Al": 2.65, "Ti–Nb": 2.74}, "neighbours": {"Ti1": "2 Nb at 2.74 Å, 6 Al at 2.94 Å and 6 Ti at 3.04 Å", "Ti2": "5 Al (3 at 2.65, 1 at 2.70 and 1 at 2.77 Å), 3 Nb at 2.92 Å and 3 Ti at 3.04 Å", "Nb": "8 Ti (2 at 2.74 and 6 at 2.92 Å) and 6 Al at 3.02 Å", "Al": "8 Ti at 2.65 to 2.94 Å and 3 Nb at 3.02 Å"}, "shortest_distances_of_other_pairs_Å": {"Al–Al": 3.68}, "lowest_mixture_of_other_formulas": [{"formula": "TiNbAl", "space_group": "P6_3/mmc", "share_of_atoms": 0.5, "formation_energy_eV_per_atom": -0.377, "structure_is_by_analogy": true}, {"formula": "Ti3Al", "space_group": "P6_3/mmc", "share_of_atoms": 0.333, "formation_energy_eV_per_atom": -0.296, "structure_is_from": "the Materials Project"}, {"formula": "TiAl", "space_group": "P4/mmm", "share_of_atoms": 0.167, "formation_energy_eV_per_atom": -0.444, "structure_is_from": "the Materials Project"}], "energy_above_that_mixture_meV_per_atom": 1}, "structure": {"cell": {"a": 4.58, "c": 5.472}, "sites": [["Ti", "1a", 0, 0, 0], ["Ti", "2d", "1/3", "2/3", 0.2724], ["Nb", "1b", 0, 0, 0.5], ["Al", "2d", "1/3", "2/3", 0.7667]], "relaxed_in": "r²SCAN", "before_relaxation": {"source": "a calculated one from the Materials Project", "space_group": "P-3m1", "cell": {"a": 4.585, "c": 5.468}, "sites": [["Ti", "1a", 0, 0, 0], ["Ti", "2d", "1/3", "2/3", 0.2717], ["Nb", "1b", 0, 0, 0.5], ["Al", "2d", "1/3", "2/3", 0.7665]]}}, "notes_on_the_results": {"notes": ["The magnetic order is undecided, since the lowest states are too close to rank with confidence. DFT often gives a metal weak moments that the real one lacks, so this one's may not be real."]}, "run_times": {"relaxation_and_ground_state": ["r²SCAN single point, 14 runs: from 4 s (6 atoms, 100 k-points, spin-polarised) to 25 s (6 atoms, 525 k-points, spin-polarised, light settings) on 4 vCPUs (AMD EPYC), summing to 3.6 min.", "r²SCAN single point, 2 runs (12 atoms, 288 k-points, spin-polarised, light settings): 16 s each on 16 vCPUs (AMD EPYC).", "r²SCAN relaxation (6 atoms, 448 k-points, spin-polarised, 5 steps): 11 s on 16 vCPUs (AMD EPYC).", "r²SCAN single point with band energies (6 atoms, 972 k-points, bands at 231 k-points, spin-polarised): 37 s on 16 vCPUs (AMD EPYC).", "Together these used 36 vCPU-minutes."]}}